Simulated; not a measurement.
{"formula": "Ho4N2S3", "space_group": "C2/m", "property": "relaxed structure and formation energy", "method": {"name": "r²SCAN", "program": "our DFT code", "known_error": "On compounds of trivalent lanthanides with 4f in the core in our tests, it missed measured volumes by 1.5% and five formation enthalpies by 0.1 eV per atom on average. Its competing phases and elements may have used any of our builds. Put on one zero, their energies agreed within 0.13 meV per atom in nine of ten, but about one magnetic run in fifty ended in another state."}, "notes": ["A learned potential took the relaxation's first steps, and DFT finished it. No distortion of lower symmetry was looked for, except any that an order of spins or orbitals brings, so the crystal may be unstable against one.", "The hull is built from a list of measured and predicted phases of these elements, in the same method. Most of those were relaxed by a learned potential and then loosely by DFT, which in a few left the potential's cell as it was.", "A label such as Ho1 counts that element's sites, in the structure's order.", "Ho is calculated as trivalent, with its 4f electrons held in the core, so their moment and levels are left out. Its PAW file is pslibrary's, regenerated with an added f projector that was set by agreement with VASP.", "Holding 4f in the core leaves false steps in formation energy from one lanthanide to the next. The energy above the hull mostly cancels these steps. A frozen 4f shell overstates the lanthanides' contraction. In our r²SCAN tests against measured cells, insulators' volumes were typically 2% too large with Pr or Nd and 1 to 2% too small with Dy to Tm, against 0.5% too large with Y, La or Lu.", "The gap in r²SCAN is typically 20 to 30% too narrow, by our tests."], "structure": {"cell": {"a": 12.815, "b": 3.794, "c": 9.781, "beta": 128.26}, "sites": [["Ho", "4i", 0.2399, 0, 0.3519], ["Ho", "4i", 0.4369, 0, 0.146], ["N", "4i", 0.3565, 0, 0.6384], ["S", "2a", 0, 0, 0], ["S", "4i", 0.173, 0, 0.7827]], "relaxed_in": "r²SCAN", "before_relaxation": {"source": "a calculated one, made by putting other elements into a structure from the Materials Project or the Crystallography Open Database and relaxing it with the learned potential PET-OMat", "space_group": "C2/m", "cell": {"a": 12.835, "b": 3.812, "c": 9.836, "beta": 128.28}, "sites": [["Ho", "4i", 0.2402, 0, 0.3522], ["Ho", "4i", 0.4365, 0, 0.1457], ["N", "4i", 0.3561, 0, 0.6382], ["S", "2a", 0, 0, 0], ["S", "4i", 0.1719, 0, 0.7818]]}}, "values": {"formation_energy_eV_per_atom": -2.272, "energy_above_hull_meV_per_atom": 0, "band_gap_eV": 1.71, "gap_is_direct": false, "least_direct_gap_eV": 1.76, "density_g_per_cm3": 6.97, "volume_Å3_per_atom": 20.75, "magnetic_order_without_4f_moments": "none", "dimensions_of_bonding": 3, "is_polar": false, "nearest_neighbours_Å": {"Ho–N": 2.13, "Ho–S": 2.7}, "neighbours": {"Ho1": "3 N (1 at 2.21 and 2 at 2.30 Å) and 3 S (1 at 2.86 and 2 at 2.90 Å)", "Ho2": "1 N at 2.13 Å and 5 S (2 at 2.70, 2 at 2.78 and 1 at 3.03 Å) [HoNS₅ octahedron, uneven bonds, angles 82 to 106°]", "N": "4 Ho (1 at 2.13, 1 at 2.21 and 2 at 2.30 Å)", "S1": "6 Ho (4 at 2.78 and 2 at 2.86 Å)", "S2": "5 Ho (2 at 2.70, 2 at 2.90 and 1 at 3.03 Å)"}, "shortest_distances_of_other_pairs_Å": {"Ho–Ho": 3.34}, "lowest_mixture_of_other_formulas": [{"formula": "Ho3NS3", "space_group": "C2/c", "share_of_atoms": 0.778, "formation_energy_eV_per_atom": -2.32, "structure_is_by_analogy": true}, {"formula": "HoN", "space_group": "Fm-3m", "share_of_atoms": 0.222, "formation_energy_eV_per_atom": -2.043, "structure_is_from": "the Materials Project"}], "energy_above_that_mixture_meV_per_atom": -14}, "notes_on_the_results": {"notes": ["Through its 3 N and 3 S, Ho1 shares edges with 9 Ho, and corners with 4 Ho (Ho–N/S–Ho 135 to 180°). Through its 1 N and 5 S, Ho2 shares edges with 10 Ho, and corners with 5 Ho (Ho–N/S–Ho 135 to 180°).", "The formation energy is relative to hcp Ho (taken without spin, though weak 5d moments would lower that metal by about 20 meV per atom in r²SCAN with 4f frozen), N₂ molecules and orthorhombic S₈.", "Learned potentials relaxed some other structures of this formula and put them higher, and DFT didn't calculate them, so one may still be lower. The nearest are in space groups Pnnm and C2/c, and are estimated to lie about 40 and 40 meV per atom higher.", "The relaxed crystal is itself among the listed phases, one built by analogy with a form of Y₄N₂S₃.", "No moments survive from a start with parallel spins.", "The band gap is indirect, from the zone-boundary point k = (1, 0, −0.5) to the zone-boundary point k = (1, 0, 0). The least direct gap lies at the zone-boundary point k = (1, 0, −0.5). Here k is in the reciprocal axes of the conventional cell."]}, "run_times": {"relaxation_and_ground_state": ["The learned potential PET-OMat, first guess at the structure, which DFT may not use (9 atoms): 10 s on 4 vCPUs (AMD EPYC).", "Our DFT code, r²SCAN single point, 2 runs (9 atoms): 20 s (48 k-points, spin-polarised) and 30 s (200 k-points) on 4 vCPUs (Intel Xeon).", "Our DFT code, r²SCAN relaxation (9 atoms, 48 k-points, 6 steps): 17 s on 4 vCPUs (Intel Xeon).", "Our DFT code, r²SCAN single point with band energies, 3 runs (9 atoms, 48 k-points): from 9 s (bands at 10 k-points) to 29 s (bands at 115 k-points) on 4 vCPUs (Intel Xeon), summing to 48 s.", "Together these used 8.3 vCPU-minutes."]}}